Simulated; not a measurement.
{"formula": "NbWNi6", "space_group": "Pmm2", "property": "optical response and colour of a metal", "method": {"name": "r²SCAN", "program": "dft", "known_error": "In our tests on 21 metals, its reflectance near 633 nm missed the measured one by 4 percentage points in the median, but by 19 to 28 in copper, TiN and AuAl₂, and in an earlier test by 38 in VN."}, "notes": ["The spectrum is that of independent particles, without local fields or spin–orbit coupling. The free electrons' damping isn't calculated, but taken as 0.1 eV. The transitions between bands are smeared by 0.1 eV, and their lifetimes, which would smooth peaks and dips, are left out.", "A reflectance is a flat surface's at normal incidence, and the colour is that of its mirror reflection in daylight. They and ε are means over polarisations. The film is free-standing and has that mean ε, and the sunlight is AM1.5G. The sphere is far smaller than the wavelength, and a value for a range is a mean over photon energy.", "The lowest plasmon is taken as the first energy at which ε₁ rises through zero with an ε₂ under 2, or under 5 if that zero is sharp. The strongest peak of energy loss can lie far higher. Over 8 eV ε₁ often grazes zero, so the plasmon can be many eV wide, and another zero could have counted. Its energy hasn't been tested against measurement."], "values": {"unscreened_plasma_energy_of_free_electrons_eV": 3.29, "least_unscreened_plasma_energy_over_polarisations_eV": 2.4, "polarisation_of_plasmon_and_onset": "along b", "lowest_plasmon_eV": 10.09, "interband_onset_eV": null, "reflectance_percent": {"450 nm": 62, "550 nm": 60, "633 nm": 60, "650 nm": 60}, "permittivity_at_633_nm": {"ε1": 11, "ε2": 37}, "interband_ε2": {"0.5 eV": 40, "0.75 eV": 30, "1 eV": 36, "1.25 eV": 36, "1.5 eV": 36, "2 eV": 37, "3 eV": 30, "5 eV": 11}, "colour_CIELAB": {"L*": 82, "a*": 1, "b*": -1, "C*": 2}, "sunlight_absorbed_by_an_opaque_piece_percent": 40, "daylight_through_a_10_nm_film_percent": 11, "width_of_hyperbolic_range_eV": 0.0, "absorption_of_a_small_sphere_in_water_um2_per_um3": {"400 to 700 nm": 7.4, "700 to 1350 nm": 2.9}, "mean_interband_ε2_from_800_to_2500_nm": 34}, "structure": {"cell": {"a": 4.216, "b": 5.019, "c": 4.459}, "sites": [["Nb", "1a", 0, 0, 0], ["W", "1d", 0.5, 0.5, 0.3026], ["Ni", "1b", 0, 0.5, 0.9859], ["Ni", "1c", 0.5, 0, 0.3312], ["Ni", "2g", 0, 0.2559, 0.4924], ["Ni", "2h", 0.5, 0.254, 0.809]], "relaxed_in": "r²SCAN", "starting_structure": "a calculated one, made by putting other elements into a structure from the Materials Project or the Crystallography Open Database and relaxing it with the learned potential PET-OMat"}, "ground_state": {"method": "r²SCAN", "program": "dft", "energy_above_hull_meV_per_atom": 0, "magnetic_order": "none"}, "notes_on_the_results": {"notes": ["The free electrons' plasma energy is 3.29 eV (2.9 along a, 4.3 along b and 2.4 along c). The plasmon is given for light polarised along b, where the crystal conducts best. That polarisation's ε₁ first rises through zero at 0.73 eV, but with an ε₂ of 42 that is too damped to count as a plasmon. The lowest zero that is sharp, or has little loss, is the plasmon at 10.09 eV.", "Up to 8 eV, the mean ε₂ of the transitions between bands has a local peak of 38 at 1.9 eV. For light polarised along b, the ε₂ of the transitions between bands is already over 1 at 0.3 eV, the lowest energy that is looked at, so no onset is given. A clear window, in which it stays under 1 just above the plasmon, is looked for only where the plasmon lies under 5 eV.", "The absorption of a small sphere of it in water has no strong, clear peak between 0.5 and 5 eV, but rises to 47 μm² per μm³ by 5 eV. The sphere's plasmon needs ε₁ near −3.5 and a small ε₂.", "From 2.49 eV to 2.94 eV, ε₁ is negative for one polarisation and positive for another, and that is the widest of several such stretches. But to count as hyperbolic it has to be larger in size than ε₂ in both, and no such range is 0.05 eV wide. Within that stretch it comes nearest at 2.62 eV, where ε is 4.1 + 31i along a, −4.6 + 35i along b and 3.9 + 35i along c."]}, "run_times": {"this_property": ["r²SCAN single point with independent-particle optics (8 atoms, 588 k-points, 294-point k-mesh for the optics, 142 bands, k·p interpolation between the k-points): 1.8 min on 4 vCPUs (AMD EPYC)."]}}